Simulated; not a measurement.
{"formula": "Na3TaSeS3", "space_group": "R3m", "property": "band gap", "method": {"name": "HSE06, without phonons or spin–orbit coupling, but for the values that name the coupling", "program": "dft", "known_error": "In our tests on crystals other than halides to which it gave 4 to 6 eV, HSE06 missed 14 measured band gaps by 0.4 eV on average, nearly always too narrow, and 28 edges of absorption by as much, either way."}, "notes": ["The change that spin–orbit coupling makes to the gap is from HSE06 made self-consistent with it.", "Coordinates of k are in the reciprocal axes of the conventional cell."], "structure": {"cell": {"a": 9.873, "c": 11.624}, "sites": [["Na", "9b", 0.1646, 0.8354, 0], ["Ta", "3a", 0, 0, 0.1682], ["Se", "3a", 0, 0, 0.3759], ["S", "9b", 0.2082, 0.7918, 0.7683]], "relaxed_in": "r²SCAN+rVV10", "starting_structure": "a calculated one from the Open Quantum Materials Database"}, "values": {"band_gap_eV": 4.06, "gap_type": "indirect", "valence_top_at": "zone-boundary point k = (0.5, 0.5, 0)", "conduction_bottom_at": "Γ", "least_direct_gap_eV": 4.16, "least_direct_gap_at": "zone-boundary point k = (0.5, 0, 0.5)", "band_gap_with_spin_orbit_eV": 3.98, "least_direct_gap_with_spin_orbit_eV": 4.11}, "ground_state": {"method": "r²SCAN+rVV10", "program": "dft", "energy_above_hull_meV_per_atom": 109, "band_gap_eV": 3.41, "band_gap_with_spin_orbit_eV": 3.34, "magnetic_order": "none"}, "run_times": {"this_property": ["HSE06 single point with band energies, 2 runs (8 atoms, 3×3×3 k-mesh): 13 s (bands at 4 k-points) and 21 s (bands at 3 k-points) on 16 vCPUs (AMD EPYC).", "HSE06+SOC single point with band energies (8 atoms, 3×3×3 k-mesh, bands at 3 k-points): 93 s on 16 vCPUs (AMD EPYC).", "Together these used 34 vCPU-minutes."]}}